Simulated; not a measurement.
{"formula": "YbSnTeO6", "space_group": "P312", "property": "relaxed structure and formation energy", "method": {"name": "r²SCAN", "program": "dft", "known_error": "On oxides and halides in our tests, it missed measured formation enthalpies by 0.07 eV per atom and volumes by 1% on average. Its competing phases and elements may have used any of our builds. Put on one zero, their energies agreed within 0.13 meV per atom in nine of ten, but about one magnetic run in fifty ended in another state."}, "notes": ["A learned potential took the relaxation's first steps, and DFT finished it. No distortion of lower symmetry was looked for, except any that an order of spins or orbitals brings, so the crystal may be unstable against one.", "The values with spin–orbit coupling rest on a further run, with no atom moved and the spins started along c. All the others leave it out.", "The hull is built from a list of measured and predicted phases of these elements, in the same method. Most of those were relaxed by a learned potential and then loosely by DFT, which in a few left the potential's cell as it was.", "The states at the Fermi level are averaged over about 0.1 eV.", "Our list of phases has no other structure of this formula, so none was compared.", "r²SCAN binds trivalent Yb too weakly, by about 0.6 eV for each Yb atom beyond its usual error, and divalent YbCl₂ by 0.4, in our tests against measurement. It also puts Yb's filled 4f levels too high, which narrows the gap of a compound of divalent Yb or closes it.", "r²SCAN can give a metal moments that are too large, or that the real one lacks, and can choose the wrong order."], "caution": "Some of these results are doubtful; see the notes after them.", "values": {"formation_energy_eV_per_atom": -1.948, "energy_above_hull_meV_per_atom": 116, "cohesive_energy_eV_per_atom": 4.68, "band_gap_eV": 0.0, "states_at_fermi_level_per_eV_per_atom": 0.45, "unenhanced_sommerfeld_coefficient_mJ_per_K2_per_mol_of_atoms": 1.05, "density_g_per_cm3": 7.07, "volume_Å3_per_atom": 13.45, "magnetic_order": "antiferromagnetic", "kind_of_order_is_decided_in_this_method": false, "net_moment_μB_per_formula_unit": 0.0, "formation_energy_with_spin_orbit_eV_per_atom": -1.942, "band_gap_with_spin_orbit_eV": 0.0, "states_at_fermi_level_with_spin_orbit_per_eV_per_atom": 0.55, "dimensions_of_bonding": 3, "is_polar": false, "nearest_neighbours_Å": {"Te–O": 1.98, "Sn–O": 2.08, "Yb–O": 2.36}, "neighbours": {"Yb": "6 O at 2.36 Å [YbO₆ octahedron]", "Sn": "6 O at 2.08 Å [SnO₆ octahedron, angles 79 to 95°]", "Te": "6 O at 1.98 Å [TeO₆ octahedron, angles 84 to 92°]", "O": "1 Te at 1.98 Å, 1 Sn at 2.08 Å (Te–O–Sn 99°) and 1 Yb at 2.36 Å"}, "shortest_distances_of_other_pairs_Å": {"Yb–Sn": 3.94}, "lowest_mixture_of_other_formulas": [{"formula": "Yb2TeO6", "space_group": "P321", "share_of_atoms": 0.5, "formation_energy_eV_per_atom": -2.523, "structure_is_from": "the Materials Project"}, {"formula": "SnO2", "space_group": "P4_2/mnm", "share_of_atoms": 0.278, "formation_energy_eV_per_atom": -1.869, "structure_is_from": "the Materials Project"}, {"formula": "SnTe3O8", "space_group": "Ia-3", "share_of_atoms": 0.222, "formation_energy_eV_per_atom": -1.276, "structure_is_from": "the Materials Project"}], "energy_above_that_mixture_meV_per_atom": 116}, "structure": {"cell": {"a": 5.334, "c": 4.913}, "sites": [["Yb", "1a", 0, 0, 0], ["Sn", "1d", "1/3", "2/3", 0.5], ["Te", "1f", "2/3", "1/3", 0.5], ["O", "6l", 0.3688, 0.0139, 0.7224]], "relaxed_in": "r²SCAN", "before_relaxation": {"source": "a calculated one from the Alexandria database", "space_group": "P312", "cell": {"a": 5.329, "c": 4.99}, "sites": [["Yb", "1a", 0, 0, 0], ["Sn", "1d", "1/3", "2/3", 0.5], ["Te", "1f", "2/3", "1/3", 0.5], ["O", "6l", 0.3735, 0.0188, 0.721]]}}, "notes_on_the_results": {"notes": ["Through its 6 O, Yb shares corners with 6 Sn and 6 Te. Through its 6 O, Sn shares edges with 3 Te, and corners with 6 Yb. Through its 6 O, Te shares edges with 3 Sn, and corners with 6 Yb.", "The formation energy is relative to fcc Yb, grey Sn, trigonal Te and O₂ molecules.", "The magnetic order is undecided, since the lowest states are too close to rank with confidence.", "With an open 4f shell on Yb, the crystal may really have a gap: in our tests r²SCAN left none in NaYbS₂, to which HSE06 gave 2.2 eV.", "Spin–orbit coupling takes its largest spin moment from 0.35 to 0.23 μB."]}, "run_times": {"relaxation_and_ground_state": ["The learned potential PET-MAD, first guess at the structure, which DFT may not use (9 atoms): 11 s on 4 vCPUs (AMD EPYC).", "r²SCAN single point, 8 runs: from 10 s (9 atoms, 150 k-points, light settings) to 21 s (9 atoms, 5×5×5 k-mesh, spin-polarised, light settings) on 4 vCPUs (Intel Xeon), summing to 2.2 min.", "r²SCAN single point, 5 runs (spin-polarised): from 7 s (18 atoms, 96 k-points, light settings) to 68 s (18 atoms, 500 k-points) on 16 vCPUs, summing to 2.2 min.", "r²SCAN relaxation, 3 runs (9 atoms, spin-polarised): from 10 s (392 k-points, 6 steps) to 44 s (720 k-points, 2 steps) on 16 vCPUs, summing to 70 s.", "r²SCAN single point with band energies (18 atoms, 500 k-points, bands at 284 k-points, spin-polarised): 1.9 min on 16 vCPUs (AMD EPYC).", "r²SCAN single point with density of states (18 atoms, 72 k-points, 576-point k-mesh for the density of states, spin-polarised): 63 s on 16 vCPUs (Intel Xeon).", "r²SCAN+SOC single point with density of states (18 atoms, 72 k-points, 576-point k-mesh for the density of states): 50 s on 16 vCPUs (AMD EPYC).", "Together these used 2.0 vCPU-hours."]}}